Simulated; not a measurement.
{"material": "amorphous SiO₂/largely crystalline HfO₂ with an oxide layer of 75% Sc and 25% Be", "family": "dipole layers between amorphous silica and largely crystalline hafnia", "design": {"dopant": "Be", "codopant": "Sc", "share": 75}, "added_cations_1e14_per_cm2": {"Be": 1.81, "Sc": 5.44}, "method": "Learned potentials made this structure. NEP89 quenched the two films, and PET-MAD relaxed them, and then, with every mass set to 25 u, melted the middle of the stack at 5000 K, held it at 3200 K for 4.5 ps, cooled it to 1400 K in 9 ps and then to 100 K, and relaxed it. r²SCAN at 500 eV (PAW, Γ point, dipole correction) then relaxed it for up to 12 steps, towards 0.12 eV/Å. Atoms tagged 0 stayed where the potentials put them, and those tagged 2 moved as one body. The undoped stacks' and crystalline oxides' values were calculated beforehand in the DFT code, with the same PAW files. A threshold shift is the vacuum step of a blank, which is the same stack with a layer of HfO₂, less this stack's.", "check_against_measurements": "This method missed its check: for six elements, differences between mean shifts were 0.32 V off, where 0.25 was allowed and predicting no change gives 0.44. That supports a large change's direction, and not its size. The other quantities are unchecked. No measured shift was compared for Be. Measured with Sc alone, in other stacks: −0.05 V for a whole film of its oxide, with fixed charge taken out (Adachi et al., ECS Transactions 11(4), 157, 2007).", "limits": "There is no silicon channel, gate metal or fixed charge, and the layer was put at the interface by hand. The potentials have no explicit long-range electrostatics. PET-MAD's energies favour large dipoles more than r²SCAN's do, so it probably exaggerates differences between layers. The slab's free faces can set its gap. The melt's height is fixed by an assumed volume for each oxide, which the added thickness mostly repeats.", "note": "This is one small glass. Its step scatters from glass to glass by 0.6 to 1.2 V, depending on the layer, so only the mean of many is a prediction. A state's shares are as the DFT code divides it among the atoms, and another division would give other shares.", "zero_of_the_shifts": "The blank only adds HfO₂ to HfO₂, which should shift nothing, yet its vacuum step lies 0.26 ± 0.05 V from that of the stack with no layer, for an unknown cause. So the zero of these shifts is unsure by about that much, and those from the blank were mostly more negative than the measured ones. This layer's mean shift is negative from the blank and positive from the stack with no layer, so the calculation doesn't show which way it moves a threshold.", "threshold_shift_of_all_cells_V": {"mean": -0.103, "standard_error": 0.061, "cells": 128, "mean_from_the_stack_with_no_layer": 0.162}, "r2SCAN": {"vacuum_step_hafnia_less_silica_eV": -1.351, "slab_gap_eV": 4.487, "highest_filled_state_shares": {"O": 0.95, "Si": 0.0, "Hf": 0.04, "Be": 0.0, "Sc": 0.0}, "lowest_empty_state_shares": {"O": 0.28, "Si": 0.01, "Hf": 0.19, "Be": 0.0, "Sc": 0.51}, "threshold_shift_V": -0.044, "largest_force_left_eV_per_angstrom": 0.089, "dopants": {"Be": {"effective_coordination_number": 2.48, "oxygen_bond_angstrom": 1.495, "share_of_its_oxygens_on_Si": 0.6, "share_of_its_oxygens_on_Hf": 0.2}, "Sc": {"effective_coordination_number": 5.1, "oxygen_bond_angstrom": 2.097, "share_of_its_oxygens_on_Si": 0.54, "share_of_its_oxygens_on_Hf": 0.46}}, "Si_O_Si_bridges": 41, "oxygens_on_one_Si": 14, "O_O_bonds": 0}, "structure_from_the_learned_potentials": {"cell_angstrom": [10.5, 10.5, 28.0], "elements": "O O Si O Si O O O O O Si Si O O O O O O O Si O O Si O O O O O Si O O O O Si O Si O Si O O Si O O O Si O O O Si O Si Si Si Si Si O O O O O O O O O Si Si Si Si O Si O Si O O O Hf O O O O O O O Hf Hf O O O O O Hf Hf O O O O O O Hf Hf O O Hf O Hf O O Hf Hf O Hf Hf O O Hf O Hf O O Hf O O O O O O Hf O Hf O O Hf O O O Hf O Hf Hf O O Hf Hf O O O Be O O O O Sc Sc Sc Be O O Sc O O O Sc Sc", "tags": "1110110010000111110001001100101010111010100110110100000000110000011111112122121211122221112122111121111112211221122212222121222211221112112221121111111111111111111", "positions_angstrom": [[3.338, 1.745, 12.7], [10.189, 4.28, 9.308], [2.442, 0.445, 9.321], [2.556, 7.418, 8.545], [3.952, 2.408, 14.042], [0.732, 1.274, 12.457], [2.048, 0.667, 7.718], [3.734, 3.728, 5.784], [1.588, 9.606, 9.632], [0.396, 8.59, 7.5], [4.088, 7.032, 8.195], [5.14, 9.681, 6.666], [4.251, 5.845, 7.107], [5.599, 10.451, 12.178], [4.734, 6.557, 14.817], [8.901, 2.315, 10.528], [0.61, 7.214, 9.941], [1.789, 3.694, 12.075], [7.866, 5.01, 7.395], [4.957, 4.532, 6.469], [5.914, 10.472, 7.867], [8.277, 10.492, 9.145], [1.022, 4.642, 8.358], [4.654, 8.32, 7.405], [6.361, 1.42, 10.155], [6.26, 9.236, 10.104], [7.579, 8.41, 7.696], [7.849, 2.363, 8.135], [1.952, 2.081, 11.844], [9.134, 9.117, 5.624], [1.694, 2.679, 17.598], [1.551, 3.405, 7.446], [7.479, 4.294, 9.714], [1.189, 8.236, 8.848], [7.333, 3.464, 15.721], [8.966, 3.963, 10.33], [5.013, 7.663, 12.325], [7.139, 3.821, 8.215], [3.605, 5.534, 11.604], [9.204, 5.132, 5.252], [2.685, 4.855, 12.777], [6.347, 9.361, 5.59], [3.873, 10.435, 5.992], [2.176, 5.028, 9.372], [4.854, 7.953, 13.985], [7.524, 7.031, 5.509], [6.209, 5.482, 11.611], [2.046, 1.714, 10.253], [2.306, 0.413, 6.134], [3.992, 0.163, 9.81], [7.704, 5.474, 5.847], [7.001, 9.549, 8.69], [0.225, 5.644, 5.64], [2.143, 3.384, 5.904], [7.676, 8.526, 6.07], [5.615, 3.677, 7.686], [6.231, 4.824, 5.44], [2.024, 1.841, 5.401], [4.794, 6.774, 9.66], [7.132, 0.907, 15.5], [0.423, 7.21, 5.184], [0.58, 5.734, 7.234], [1.295, 9.807, 5.469], [1.266, 4.502, 5.075], [0.193, 8.676, 5.909], [4.93, 6.392, 11.26], [7.663, 5.775, 12.326], [7.873, 1.523, 9.534], [8.881, 4.806, 11.732], [7.076, 2.251, 14.62], [7.427, 5.297, 13.901], [5.414, 0.155, 10.617], [9.059, 6.834, 21.09], [3.767, 3.006, 18.982], [7.31, 9.587, 22.864], [5.562, 8.298, 22.484], [3.702, 0.228, 19.229], [2.064, 4.314, 20.9], [5.636, 7.951, 17.254], [3.814, 1.904, 22.922], [8.276, 2.43, 13.573], [10.253, 2.517, 15.288], [5.616, 5.396, 17.074], [9.066, 3.055, 22.488], [0.311, 0.47, 21.389], [5.568, 4.306, 20.903], [0.315, 1.904, 22.917], [5.476, 0.229, 17.432], [0.313, 0.145, 19.187], [7.192, 2.983, 19.053], [9.06, 8.299, 22.482], [9.17, 9.346, 18.717], [3.807, 9.588, 22.858], [7.311, 7.146, 22.91], [5.466, 2.673, 17.232], [2.082, 0.16, 17.131], [3.894, 5.511, 19.18], [7.247, 5.499, 19.241], [7.311, 5.715, 21.384], [7.232, 1.502, 17.623], [7.331, 0.242, 19.241], [2.137, 5.701, 17.263], [5.56, 9.328, 18.823], [0.265, 5.054, 19.197], [2.064, 9.348, 18.756], [3.809, 7.148, 22.91], [3.811, 4.344, 22.856], [2.114, 4.295, 18.709], [0.257, 1.398, 16.868], [0.307, 9.589, 22.854], [3.81, 5.717, 21.384], [7.29, 6.788, 17.616], [8.658, 7.97, 16.684], [7.316, 1.902, 22.925], [3.812, 0.47, 21.396], [0.313, 4.345, 22.851], [3.899, 6.818, 17.536], [5.565, 9.557, 20.905], [2.062, 6.837, 21.086], [5.566, 3.052, 22.49], [2.064, 1.584, 21.102], [0.313, 8.151, 18.424], [5.561, 6.83, 21.094], [8.903, 0.068, 17.115], [2.059, 9.56, 20.9], [9.064, 4.309, 20.9], [2.064, 3.056, 22.486], [5.565, 1.581, 21.108], [3.764, 1.543, 17.525], [9.28, 2.479, 17.828], [9.062, 1.585, 21.104], [7.313, 0.467, 21.397], [2.664, 8.306, 16.974], [8.562, 9.937, 13.593], [5.6, 2.658, 14.029], [2.06, 8.3, 22.479], [3.602, 8.929, 14.26], [5.509, 4.064, 18.742], [0.311, 5.719, 21.378], [7.316, 4.343, 22.858], [9.056, 9.56, 20.903], [8.92, 4.164, 18.805], [2.027, 9.344, 15.389], [0.312, 7.149, 22.906], [8.86, 5.404, 17.21], [10.414, 5.54, 15.11], [0.864, 6.469, 14.362], [7.43, 8.208, 19.035], [1.864, 6.058, 13.354], [0.424, 0.072, 15.212], [3.641, 4.07, 13.933], [9.864, 1.073, 13.76], [7.934, 9.486, 15.386], [5.711, 4.821, 14.972], [1.821, 6.327, 9.949], [3.509, 1.731, 15.416], [0.84, 7.79, 15.19], [9.106, 4.135, 14.875], [6.32, 8.634, 14.339], [3.828, 8.151, 19.106], [7.987, 7.324, 12.174], [0.103, 6.666, 16.824], [7.085, 9.061, 12.458]]}, "structure_after_r2SCAN": {"cell_angstrom": [10.5, 10.5, 28.0], "elements": "O O Si O Si O O O O O Si Si O O O O O O O Si O O Si O O O O O Si O O O O Si O Si O Si O O Si O O O Si O O O Si O Si Si Si Si Si O O O O O O O O O Si Si Si Si O Si O Si O O O Hf O O O O O O O Hf Hf O O O O O Hf Hf O O O O O O Hf Hf O O Hf O Hf O O Hf Hf O Hf Hf O O Hf O Hf O O Hf O O O O O O Hf O Hf O O Hf O O O Hf O Hf Hf O O Hf Hf O O O Be O O O O Sc Sc Sc Be O O Sc O O O Sc Sc", "tags": "1110110010000111110001001100101010111010100110110100000000110000011111112122121211122221112122111121111112211221122212222121222211221112112221121111111111111111111", "positions_angstrom": [[3.106, 1.726, 12.403], [10.171, 4.297, 9.321], [2.376, 0.457, 9.291], [2.556, 7.418, 8.545], [3.61, 2.311, 13.807], [0.531, 1.161, 12.269], [2.048, 0.667, 7.718], [3.734, 3.728, 5.784], [1.584, 9.598, 9.645], [0.396, 8.59, 7.5], [4.088, 7.032, 8.195], [5.14, 9.681, 6.666], [4.251, 5.845, 7.107], [5.392, 10.443, 12.117], [4.377, 6.43, 14.566], [8.898, 2.308, 10.515], [0.58, 7.236, 9.953], [1.466, 3.656, 11.926], [7.866, 5.01, 7.395], [4.957, 4.532, 6.469], [5.914, 10.472, 7.867], [8.264, 10.486, 9.163], [1.022, 4.642, 8.358], [4.654, 8.32, 7.405], [6.352, 1.433, 10.154], [6.19, 9.266, 10.074], [7.579, 8.41, 7.696], [7.849, 2.363, 8.135], [1.68, 2.057, 11.657], [9.134, 9.117, 5.624], [1.269, 2.455, 17.259], [1.551, 3.405, 7.446], [7.465, 4.302, 9.712], [1.189, 8.236, 8.848], [6.946, 3.213, 15.492], [8.947, 3.958, 10.336], [4.813, 7.582, 12.161], [7.139, 3.821, 8.215], [3.403, 5.461, 11.522], [9.204, 5.132, 5.252], [2.39, 4.795, 12.628], [6.347, 9.361, 5.59], [3.873, 10.435, 5.992], [2.14, 5.052, 9.385], [4.571, 7.859, 13.814], [7.524, 7.031, 5.509], [5.98, 5.274, 11.622], [1.84, 1.752, 10.079], [2.306, 0.413, 6.134], [3.936, 0.272, 9.739], [7.704, 5.474, 5.847], [7.001, 9.549, 8.69], [0.225, 5.644, 5.64], [2.143, 3.384, 5.904], [7.676, 8.526, 6.07], [5.615, 3.677, 7.686], [6.231, 4.824, 5.44], [2.024, 1.841, 5.401], [4.802, 6.68, 9.62], [6.747, 0.702, 15.136], [0.423, 7.21, 5.184], [0.58, 5.734, 7.234], [1.295, 9.807, 5.469], [1.266, 4.502, 5.075], [0.193, 8.676, 5.909], [4.773, 6.249, 11.193], [7.458, 5.653, 12.27], [7.863, 1.52, 9.533], [8.76, 4.734, 11.771], [6.71, 2.074, 14.311], [7.174, 5.232, 13.848], [5.326, 0.218, 10.565], [8.59, 6.606, 20.694], [3.317, 2.8, 18.642], [6.84, 9.359, 22.468], [5.093, 8.07, 22.088], [3.251, 0.005, 18.85], [1.595, 4.086, 20.504], [5.196, 7.744, 16.91], [3.344, 1.676, 22.527], [7.901, 2.33, 13.284], [9.878, 2.34, 14.995], [5.196, 5.193, 16.72], [8.597, 2.827, 22.092], [-0.158, 0.242, 20.994], [5.098, 4.078, 20.508], [-0.154, 1.676, 22.521], [5.028, 0.04, 17.055], [-0.142, -0.056, 18.787], [6.739, 2.784, 18.661], [8.591, 8.071, 22.087], [8.718, 9.118, 18.347], [3.338, 9.36, 22.462], [6.842, 6.918, 22.515], [4.987, 2.485, 16.86], [1.651, -0.059, 16.755], [3.441, 5.302, 18.785], [6.807, 5.299, 18.842], [6.842, 5.487, 20.988], [6.775, 1.315, 17.236], [6.87, 0.026, 18.852], [1.7, 5.485, 16.881], [5.104, 9.131, 18.433], [-0.193, 4.863, 18.8], [1.616, 9.116, 18.374], [3.339, 6.92, 22.514], [3.342, 4.115, 22.46], [1.665, 4.09, 18.331], [-0.174, 1.174, 16.555], [-0.162, 9.361, 22.459], [3.341, 5.489, 20.988], [6.856, 6.609, 17.248], [8.297, 7.796, 16.426], [6.846, 1.674, 22.529], [3.343, 0.242, 21.0], [-0.156, 4.117, 22.456], [3.45, 6.612, 17.137], [5.096, 9.329, 20.51], [1.593, 6.608, 20.69], [5.097, 2.824, 22.095], [1.595, 1.356, 20.706], [-0.11, 7.933, 18.111], [5.092, 6.602, 20.698], [8.468, -0.115, 16.781], [1.59, 9.332, 20.504], [8.595, 4.081, 20.505], [1.595, 2.828, 22.09], [5.095, 1.353, 20.713], [3.306, 1.35, 17.187], [8.857, 2.282, 17.486], [8.593, 1.357, 20.708], [6.844, 0.239, 21.001], [2.185, 8.076, 16.576], [8.26, 9.838, 13.243], [5.24, 2.568, 13.776], [1.591, 8.072, 22.084], [3.289, 8.813, 14.024], [5.051, 3.856, 18.366], [-0.159, 5.491, 20.982], [6.847, 4.115, 22.463], [8.586, 9.332, 20.508], [8.467, 3.962, 18.416], [1.598, 9.178, 15.021], [-0.157, 6.921, 22.51], [8.431, 5.186, 16.783], [10.11, 5.352, 14.791], [0.458, 6.352, 14.03], [6.975, 7.99, 18.686], [1.547, 6.041, 13.074], [-0.058, -0.126, 14.894], [3.282, 3.978, 13.798], [9.516, 0.993, 13.42], [7.731, 9.344, 15.06], [5.368, 4.66, 14.708], [1.7, 6.266, 10.087], [3.08, 1.551, 15.093], [0.342, 7.675, 14.826], [8.74, 3.988, 14.741], [6.05, 8.494, 14.166], [3.36, 7.934, 18.709], [7.729, 7.187, 12.005], [-0.3, 6.485, 16.481], [6.786, 8.92, 12.229]]}, "run_times": ["melt and quench of 2 cells with the learned potential PET-MAD, 64 runs (163 atoms): 2,626 to 5,977 s each on 4 vCPUs (AMD EPYC, Intel Xeon).", "r²SCAN relaxation, 128 runs (163 atoms): 97 to 1,027 s each on 16 vCPUs (AMD EPYC, Intel Xeon).", "HSE06 single point, 4 runs (163 atoms): 608 to 987 s each on 16 vCPUs (AMD EPYC, Intel Xeon)."]}